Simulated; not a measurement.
{"formula": "Ta2MnFeIr2Zn2", "space_group": "P-4m2", "property": "magnetic ground state among collinear orders", "method": {"name": "r²SCAN", "program": "dft", "known_error": "On metals of V to Ni other than oxides and halides in our tests, it told rightly whether a magnet has a net moment or is an antiferromagnet in 82 of 96, made strong magnets' net moments 14% too large on average, and gave moments to 13 of 22 that have no magnetic order. Its competing phases and elements may have used any of our builds. Put on one zero, their energies agreed within 0.13 meV per atom in nine of ten, but about one magnetic run in fifty ended in another state."}, "notes": ["The moments are spins alone, and a site's is that within a sphere whose radius is about 0.4 of its atom's shortest bond.", "A label such as Ir1 counts that element's sites, in the structure's order.", "The values with spin–orbit coupling rest on a further run, with no atom moved and the spins started along c. All the others leave it out.", "The polarisation is averaged over about 0.1 eV.", "Moments that are too large can reverse the polarisation's sign, as they do in iron.", "r²SCAN puts the magnetic metals Cr, Fe and Co too low in energy beside many of their compounds, so one that has been made can seem unstable, most of all where that element is among its competing phases.", "In our tests r²SCAN made most magnetic metals' net moments too large, a few by over half. A weak moment can be several times too large, and even a large one may not be real."], "caution": "Some of these results are doubtful; see the notes after them.", "values": {"magnetic_order": "ferrimagnetic", "kind_of_order_is_decided_in_this_method": true, "net_moment_μB_per_formula_unit": 1.51, "magnetisation_T": 0.15, "site_moments_μB": {"Mn": 3.62, "Fe": -2.4, "Ir1": 0.15, "Ir2": -0.03}, "spin_polarisation_at_fermi_level_percent": 20, "with_spin_orbit": {"sizes_of_spin_moments_μB": {"Mn": 3.61, "Fe": 2.44}, "net_spin_moment_μB_per_formula_unit": 1.43}, "without_it_on_the_same_k_points": {"sizes_of_spin_moments_μB": {"Mn": 3.62, "Fe": 2.44}, "net_spin_moment_μB_per_formula_unit": 1.45}, "list_of_orders": [{"order": "the ground state's order (spins opposed in none of the Mn–Mn pairs at 4.33 Å and all of the Fe–Mn pairs at 4.36 Å)", "energy_meV_per_magnetic_atom": -102}, {"order": "spins opposed in all of the Mn–Mn pairs at 4.33 Å, half of the Fe–Mn pairs at 4.36 Å and none of the Fe–Fe pairs at 6.19 Å", "energy_meV_per_magnetic_atom": -90}, {"order": "spins opposed in all of the Mn–Mn pairs at 4.33 Å, half of the Fe–Mn pairs at 4.36 Å and all of the Fe–Fe pairs at 6.19 Å", "energy_meV_per_magnetic_atom": -71}, {"order": "parallel spins (1.5 μB on Fe)", "energy_meV_per_magnetic_atom": 0}]}, "structure": {"cell": {"a": 4.307, "c": 6.277}, "sites": [["Ta", "2g", 0, 0.5, 0.2605], ["Mn", "1a", 0, 0, 0], ["Fe", "1c", 0.5, 0.5, 0.5], ["Ir", "1b", 0.5, 0.5, 0], ["Ir", "1d", 0, 0, 0.5], ["Zn", "2g", 0, 0.5, 0.7465]], "relaxed_in": "r²SCAN", "starting_structure": "a calculated one from the Open Quantum Materials Database"}, "ground_state": {"method": "r²SCAN", "program": "dft", "energy_above_hull_meV_per_atom": 54}, "notes_on_the_results": {"notes": ["By their coarse meshes of k-points, the list's energies can be several meV off.", "Spins are parallel out to 4.31 Å, and opposed in all of the Fe–Mn pairs at 4.37 Å and in none of the Fe–Fe pairs at 6.09 Å.", "This is the lowest state found from 15 collinear starts. The list's distances and energies, per Mn or Fe atom, are from rougher runs with fewer k-points, on the structure relaxed from parallel spins. With the two compared states relaxed and with the full k-points, this state lies 107 meV per Mn or Fe atom below parallel spins. The list leaves out further states, from −41 up."]}}